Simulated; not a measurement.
{"formula": "LiAg3O2", "space_group": "Ibam", "property": "band gap under pressure", "method": {"name": "r²SCAN, from cells of slightly less and more volume with the shape and atoms relaxed, at 0 K", "program": "dft", "known_error": "In our tests of r²SCAN on nine mostly stiff crystals without moments, the gap's dE/d ln V was on average 1.0 eV from the measured one and its dE/dP 7 meV per GPa, though a soft crystal's error per GPa can be many times that."}, "notes": ["The remaining notes are on the crystal's structure and ground state.", "r²SCAN puts Cu's and Ag's filled d levels too high, so such a compound's gap is typically 0.8 to 1.5 eV too narrow, and can close."], "structure": {"cell": {"a": 5.963, "b": 9.948, "c": 5.657}, "sites": [["Li", "4a", 0, 0, 0.25], ["Ag", "4d", 0.5, 0, 0], ["Ag", "8e", 0.25, 0.25, 0.25], ["O", "8j", 0.1808, 0.0959, 0]], "relaxed_in": "r²SCAN", "starting_structure": "a measured one from the Crystallography Open Database"}, "values": {"gap_slope_with_pressure_meV_per_GPa": 13.4, "gap_slope_with_log_volume_eV": -1.06, "least_direct_gap_slope_with_log_volume_eV": -1.06, "hydrostatic_bulk_modulus_GPa": 79.0}, "ground_state": {"method": "r²SCAN", "program": "dft", "energy_above_hull_meV_per_atom": 0, "band_gap_eV": 1.02, "magnetic_order": "none"}, "notes_on_the_results": {"notes": ["With 2% less and more volume (steps of 0.02 in ln V), and the shape and atoms relaxed, the pressure changes by +1.66 and −1.50 GPa, which is a bulk modulus of 79.0 GPa. Each 1% of volume changes a by 0.41%, b by 0.35% and c by 0.24%.", "The r²SCAN gap changes by +22 meV when squeezed and by −21 meV when stretched, so dE/d ln V is −1.06 eV and dE/dP is 13.4 meV per GPa.", "The gap stays direct, so the least direct gap has nearly the same slope."]}, "run_times": {"this_property": ["r²SCAN relaxation in a fixed cell, 8 runs (12 atoms, 245 k-points): from 7 s (1 step) to 16 s (3 steps) on 16 vCPUs (AMD EPYC), summing to 86 s.", "r²SCAN single point with band energies, 3 runs (12 atoms, bands at 55 k-points): from 11 s (72 k-points) to 13 s (128 k-points) on 4 vCPUs (AMD EPYC), summing to 36 s.", "Together these used 25 vCPU-minutes."]}}